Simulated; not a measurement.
{"formula": "SbAsSe3", "space_group": "Pnma", "property": "point defect", "of": {"defect": "N on Se's site", "site": ["Se", "4c", 0.2991, 0.25, 0.7099]}, "method": {"name": "r²SCAN+rVV10 supercell at one k-point, searched from several starting structures in PBEsol, corrected for its size, and set against HSE06's band edges", "program": "VASP 6.6.1, with our DFT code for the band edges and the permittivity, and pydefect 0.10.1 for the correction", "known_error": "Twenty-four acceptors' levels were 0.26 eV from measured ones on average, and mostly too deep; formation energies were 0.5 eV off for Schottky and Frenkel pairs, nearly all in halides, and a like calculation of neutral oxygen vacancies was 0.8 eV off."}, "notes": ["N₂ is taken as no richer than at 1000 K and 1 bar, and all else is at 0 K.", "Only the nearest neighbours are listed, so longer bonds may be left out.", "The remaining notes are on the crystal's structure and ground state.", "Without spin–orbit coupling, a narrow gap in r²SCAN+rVV10 of a compound of Sb, Te, Hg or Tl can be too wide as well as too narrow."], "values": {"host_band_gap_eV": 0.93, "stable_charges": [0, -1], "transition_levels": [{"charges": "0/-1", "above_valence_band_eV": 0.0, "below_conduction_band_eV": 0.93, "kind": "shallow acceptor"}], "formation_energy_with_fermi_level_at_valence_band_top_eV": {"+1": 3.04, "0": 2.93, "-1": 2.94}, "formation_energy_with_fermi_level_in_mid_gap_eV": 2.47, "growth_for_these_energies": {"favours_the_defect": "most", "chemical_potentials_from_elements_at_0_K_eV": {"N": -1.03, "Se": -0.23}, "in_equilibrium_with": ["the phases into which the crystal would decompose, in its place", "elemental As", "N₂ gas at 1000 K and 1 bar", "solid As₂Se₃ from the Materials Project"]}}, "structure": {"cell": {"a": 9.62, "b": 3.872, "c": 13.866}, "sites": [["Sb", "4c", 0.0293, 0.25, 0.1361], ["As", "4c", 0.1468, 0.25, 0.555], ["Se", "4c", 0.1656, 0.25, 0.9725], ["Se", "4c", 0.2991, 0.25, 0.7099], ["Se", "4c", 0.5023, 0.25, 0.1199]], "relaxed_in": "r²SCAN+rVV10", "starting_structure": "a calculated one from the Alexandria database"}, "ground_state": {"method": "r²SCAN+rVV10", "program": "our DFT code", "energy_above_hull_meV_per_atom": 14, "magnetic_order": "none"}, "notes_on_the_results": {"notes": ["Charges from +1 to −1 were calculated, in a supercell of 60 atoms whose images lie 9.6 Å apart. There, at one mean-value k-point, away from Γ, VASP relaxed twelve defect structures with PBEsol, and then, with r²SCAN+rVV10, the best at each charge that the defect held. A relaxation stops, often at its first step in the second functional, once it is predicted to gain under 4 meV more in the first or 8 meV in the second, and that gain is counted. One that runs out of steps may have up to 50 meV left. The size correction (after Kumagai and Oba) uses a static permittivity of 23 to 132 by axis. Of three sites it is on the one that is lowest at a charge of −1, by 0.32 and 0.47 eV in PBEsol. Its other charges were started only there, and on another site its levels may differ.", "Aligned by the mean electrostatic potential, HSE06's valence-band top lies 0.14 eV below r²SCAN+rVV10's, and its conduction-band bottom 0.14 eV above r²SCAN+rVV10's, whose gap is 0.65 eV with the supercell's settings. These values leave out spin–orbit coupling, which narrows the ground state's gap by 0.03 eV. Unless it is said below, a deep level stays put while those edges move, so its depth changes by that edge's shift.", "The level (0/−1) is shallow: no deeper state of its hole was found by a search that began in PBEsol, and a hydrogen-like model with a calculated band mass of 0.9 free-electron masses binds it by under 0.01 eV. No positive state was found to be stable in the gap (though the crossing (+1/−1) lies only 0.05 eV inside the valence band).", "At a charge of −1, it has 1 As at 1.91 Å and 2 Sb at 2.13 Å, where Se had 1 As at 2.60 Å and 2 Sb at 2.74 Å, and lies 0.7 Å off the site.", "At a charge of +1 it or the atoms near it can rearrange, but the best such structure that was found misses being stable by 0.11 eV where it comes nearest: it has 1 Se at 1.89 Å and 2 Sb at 2.13 Å, where Se had 1 As at 2.60 Å and 2 Sb at 2.74 Å (of which 1 As is now 3.14 Å away), and lies 1.0 Å off the site, and one Se atom has moved 1.7 Å towards the defect's site.", "These energies put the crystal 14 meV per atom above its competing phases of other formulas, which is within the functional's error, so it is taken as level with them, which narrows the chemical potentials' range or fixes them."]}, "run_times": {"this_property": ["Our DFT code, r²SCAN single point, 2 runs (20 atoms): 14 s (20 k-points) and 42 s (72 k-points) on 4 vCPUs.", "Our DFT code, r²SCAN single point with band energies (20 atoms, 48 k-points, bands at 75 k-points): 3 s on one H100 GPU.", "Our DFT code, r²SCAN single point with band energies, 4 runs (20 atoms, 48 k-points): from 17 s (bands at 17 k-points) to 67 s (bands at 24 k-points) on 4 vCPUs, summing to 2.1 min.", "Our DFT code, HSE06 single point with band energies (20 atoms, 32 k-points, bands at 9 k-points): 10 min on 32 vCPUs (Intel Xeon).", "Our DFT code, r²SCAN single point with band energies (20 atoms, 48 k-points, bands at 4 k-points): 35 s on 4 vCPUs (Intel Xeon 6975P-C).", "Our DFT code, r²SCAN DFPT Γ-point phonons, permittivity and Born charges with their ground state (20 atoms, 72 k-points, further k-points of its own for the field's response): 14 s on one H100 GPU.", "pydefect, finite-size charge corrections, 11 runs: 2 to 4 s each on 4 vCPUs (AMD EPYC), summing to 34 s.", "Its runs, timed or not, include those on the perfect crystal, and any on an element, but not those behind its hull of competing phases."]}}